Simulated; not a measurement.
{"formula": "C13H12AgN3S2", "space_group": "P-1", "property": "electric field gradients and quadrupole couplings", "method": {"name": "r²SCAN+rVV10", "program": "dft", "known_error": "In our tests on 74 crystals, 83 quadrupole couplings of various elements lay typically 10% from the measured ones, and within 25% four times in five, though small ones can be far off."}, "notes": ["The gradients are for atoms at rest. Vzz is the tensor's principal value of largest size. A coupling is the size of eQVzz/h, for the isotope's tabulated quadrupole moment Q (Stone, IAEA, INDC(NDS)-0833, 2021). A site's number counts its element's sites in the structure's order.", "Our tests had no ²H, and no ¹⁴N in a molecule. Where water or a CH₃, NH₃ or NH₄ group turns, a measured coupling is an average, and can be far smaller.", "The remaining notes are on the crystal's structure and ground state.", "r²SCAN+rVV10 puts Cu's and Ag's filled d levels too high, so such a compound's gap is typically 0.6 to 1.1 eV too narrow, and can close."], "caution": "The crystal's structure or ground state is in some doubt; see the notes after the results.", "values": {"sites": {"Ag": {"Vzz_1e21_V_per_m2": 5.4, "asymmetry": 0.53}, "C1": {"Vzz_1e21_V_per_m2": 2.9, "asymmetry": 0.12}, "C2": {"Vzz_1e21_V_per_m2": 3.14, "asymmetry": 0.71}, "C3": {"Vzz_1e21_V_per_m2": 3.0, "asymmetry": 0.77}, "C4": {"Vzz_1e21_V_per_m2": 3.25, "asymmetry": 0.45}, "C5": {"Vzz_1e21_V_per_m2": 2.92, "asymmetry": 0.7}, "C6": {"Vzz_1e21_V_per_m2": 2.88, "asymmetry": 0.79}, "C7": {"Vzz_1e21_V_per_m2": 2.91, "asymmetry": 0.09}, "C8": {"Vzz_1e21_V_per_m2": 2.71, "asymmetry": 0.52}, "C9": {"Vzz_1e21_V_per_m2": 3.04, "asymmetry": 0.07}, "C10": {"Vzz_1e21_V_per_m2": 2.96, "asymmetry": 0.08}, "C11": {"Vzz_1e21_V_per_m2": 3.37, "asymmetry": 0.41}, "C12": {"Vzz_1e21_V_per_m2": -2.99, "asymmetry": 0.03}, "C13": {"Vzz_1e21_V_per_m2": 2.79, "asymmetry": 0.39}, "N1": {"Vzz_1e21_V_per_m2": -7.48, "asymmetry": 0.24, "Vzz_axis": "at 58° to its shortest bond (to C)", "isotope": "14N", "quadrupole_coupling_size_MHz": 3.7, "highest_NQR_line_MHz": 3.0}, "N2": {"Vzz_1e21_V_per_m2": -7.77, "asymmetry": 0.28, "Vzz_axis": "at 59° to its shortest bond (to C)", "isotope": "14N", "quadrupole_coupling_size_MHz": 3.84, "highest_NQR_line_MHz": 3.14}, "N3": {"Vzz_1e21_V_per_m2": -5.71, "asymmetry": 0.15, "Vzz_axis": "towards a neighbouring C", "isotope": "14N", "quadrupole_coupling_size_MHz": 2.82, "highest_NQR_line_MHz": 2.22}, "H1": {"Vzz_1e21_V_per_m2": 2.83, "asymmetry": 0.08, "isotope": "2H", "quadrupole_coupling_size_MHz": 0.196, "highest_NQR_line_MHz": 0.151}, "H2": {"Vzz_1e21_V_per_m2": 2.63, "asymmetry": 0.01, "isotope": "2H", "quadrupole_coupling_size_MHz": 0.182, "highest_NQR_line_MHz": 0.137}, "H3": {"Vzz_1e21_V_per_m2": 2.91, "asymmetry": 0.07, "isotope": "2H", "quadrupole_coupling_size_MHz": 0.201, "highest_NQR_line_MHz": 0.155}, "H4": {"Vzz_1e21_V_per_m2": 2.75, "asymmetry": 0.07, "isotope": "2H", "quadrupole_coupling_size_MHz": 0.19, "highest_NQR_line_MHz": 0.146}, "H5": {"Vzz_1e21_V_per_m2": 2.72, "asymmetry": 0.07, "isotope": "2H", "quadrupole_coupling_size_MHz": 0.188, "highest_NQR_line_MHz": 0.144}, "H6": {"Vzz_1e21_V_per_m2": 2.78, "asymmetry": 0.06, "isotope": "2H", "quadrupole_coupling_size_MHz": 0.192, "highest_NQR_line_MHz": 0.147}, "H7": {"Vzz_1e21_V_per_m2": 2.71, "asymmetry": 0.01, "isotope": "2H", "quadrupole_coupling_size_MHz": 0.188, "highest_NQR_line_MHz": 0.141}, "H8": {"Vzz_1e21_V_per_m2": 2.77, "asymmetry": 0.08, "isotope": "2H", "quadrupole_coupling_size_MHz": 0.192, "highest_NQR_line_MHz": 0.148}, "H9": {"Vzz_1e21_V_per_m2": 2.77, "asymmetry": 0.07, "isotope": "2H", "quadrupole_coupling_size_MHz": 0.192, "highest_NQR_line_MHz": 0.147}, "H10": {"Vzz_1e21_V_per_m2": 2.8, "asymmetry": 0.07, "isotope": "2H", "quadrupole_coupling_size_MHz": 0.194, "highest_NQR_line_MHz": 0.148}, "H11": {"Vzz_1e21_V_per_m2": 2.7, "asymmetry": 0.03, "isotope": "2H", "quadrupole_coupling_size_MHz": 0.187, "highest_NQR_line_MHz": 0.142}, "H12": {"Vzz_1e21_V_per_m2": 2.66, "asymmetry": 0.03, "isotope": "2H", "quadrupole_coupling_size_MHz": 0.184, "highest_NQR_line_MHz": 0.139}, "S1": {"Vzz_1e21_V_per_m2": -23.0, "asymmetry": 0.64, "isotope": "33S", "quadrupole_coupling_size_MHz": 38.6, "highest_NQR_line_MHz": 20.6}, "S2": {"Vzz_1e21_V_per_m2": 21.5, "asymmetry": 0.29, "isotope": "33S", "quadrupole_coupling_size_MHz": 36.0, "highest_NQR_line_MHz": 18.3}}}, "structure": {"cell": {"a": 7.679, "b": 8.263, "c": 11.807, "alpha": 81.99, "beta": 75.19, "gamma": 65.49}, "sites": [["Ag", "2i", 0.2287, 0.3313, 0.2231], ["C", "2i", 0.0592, 0.2886, 0.8894], ["C", "2i", 0.081, 0.7429, 0.5637], ["C", "2i", 0.0567, 0.7849, 0.8792], ["C", "2i", 0.1018, 0.7581, 0.0755], ["C", "2i", 0.1536, 0.2969, 0.9725], ["C", "2i", 0.1572, 0.4427, 0.5756], ["C", "2i", 0.1593, 0.7967, 0.9566], ["C", "2i", 0.2114, 0.7612, 0.1627], ["C", "2i", 0.2232, 0.7277, 0.4613], ["C", "2i", 0.302, 0.4152, 0.4739], ["C", "2i", 0.3353, 0.5611, 0.4138], ["C", "2i", 0.3691, 0.993, 0.6883], ["C", "2i", 0.4863, 0.5401, 0.3022], ["N", "2i", 0.0466, 0.6038, 0.6206], ["N", "2i", 0.0962, 0.263, 0.0869], ["N", "2i", 0.2423, 0.9984, 0.6475], ["H", "2i", -0.008, 0.8716, 0.6018], ["H", "2i", 0.1141, 0.7969, 0.249], ["H", "2i", 0.1126, 0.3169, 0.798], ["H", "2i", 0.127, 0.3306, 0.6211], ["H", "2i", 0.0972, 0.8173, 0.7866], ["H", "2i", 0.2495, 0.844, 0.4211], ["H", "2i", 0.2856, 0.8522, 0.1339], ["H", "2i", 0.279, 0.3339, 0.9472], ["H", "2i", 0.2809, 0.8381, 0.9242], ["H", "2i", 0.3876, 0.2813, 0.4429], ["H", "2i", 0.3897, 0.5883, 0.698], ["H", "2i", 0.5384, 0.6474, 0.2871], ["S", "2i", 0.4001, 0.5358, 0.1719], ["S", "2i", 0.4586, 1.0075, 0.2523]], "relaxed_in": "r²SCAN+rVV10", "starting_structure": "a measured one from the Crystallography Open Database"}, "ground_state": {"method": "r²SCAN+rVV10", "program": "dft", "energy_above_hull_meV_per_atom": 231, "magnetic_order": "none"}, "notes_on_the_results": {"notes": ["By Löwdin's projections, N1's p orbital along the axis of Vzz holds 1.59 electrons, and the two across it 1.18 each on average; N2's p orbital along the axis of Vzz holds 1.59 electrons, and the two across it 1.17 each on average; N3's p orbital along the axis of Vzz holds 1.47 electrons, and the two across it 1.19 each on average. These counts move charge from anions to cations, so they compare only between sites with like neighbours, and to about 0.03 electron. In our tests such counts followed large changes of a gradient, but not always those of about 10%.", "The remaining notes are on the crystal's structure and ground state.", "The crystal's relaxation moved far from the starting structure.", "Its volume ends 9% smaller than in the measured structure from which it began. The calculation leaves out thermal and zero-point expansion."]}, "run_times": {"this_property": ["r²SCAN+rVV10 single point with electric field gradients (62 atoms, 75 k-points): 32 s on 16 vCPUs (AMD EPYC).", "r²SCAN+rVV10 single point (62 atoms, 75 k-points): 60 s on 16 vCPUs (AMD EPYC).", "Together these used 25 vCPU-minutes."]}}